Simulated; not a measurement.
{"formula": "Na3Mn3CrSe8", "space_group": "R-3m", "property": "magnetic ground state among collinear orders", "method": {"name": "r²SCAN", "program": "dft", "known_error": "On metals of V to Ni other than oxides and halides in our tests, it told rightly whether a magnet has a net moment or is an antiferromagnet in 82 of 96, made strong magnets' net moments 14% too large on average, and gave moments to 13 of 22 that have no magnetic order. Its competing phases and elements may have used any of our builds. Put on one zero, their energies agreed within 0.13 meV per atom in nine of ten, but about one magnetic run in fifty ended in another state."}, "notes": ["The moments are spins alone, and a site's is that within a sphere whose radius is about 0.4 of its atom's shortest bond.", "A label such as Se1 counts that element's sites, in the structure's order.", "The polarisation is averaged over about 0.1 eV.", "Without a U, r²SCAN can turn an insulating sulfide or selenide with moments into a metal, as r²SCAN did GaV₄S₈ in our tests, though most such metals had no gap in HSE06 either.", "r²SCAN can give a metal moments that are too large, or that the real one lacks, and can choose the wrong order."], "caution": "Some of these results are doubtful; see the notes after them.", "structure": {"cell": {"a": 7.424, "c": 20.903}, "sites": [["Na", "9d", 0.5, 0, 0.5], ["Mn", "9e", 0.5, 0, 0], ["Cr", "3a", 0, 0, 0], ["Se", "6c", 0, 0, 0.2638], ["Se", "18h", 0.1661, 0.8339, 0.0664]], "relaxed_in": "r²SCAN", "starting_structure": "a calculated one from the Alexandria database"}, "values": {"magnetic_order": "ferromagnetic", "kind_of_order_is_decided_in_this_method": true, "net_moment_μB_per_formula_unit": 14.0, "magnetisation_T": 0.49, "site_moments_μB": {"Mn": 3.8, "Cr": 2.9, "Se1": -0.1, "Se2": -0.13}, "spin_polarisation_at_fermi_level_percent": 100, "whole_band_gap_of_the_insulating_spin_eV": 1.4, "list_of_orders": [{"order": "parallel spins", "energy_meV_per_magnetic_atom": 0}, {"order": "spins opposed in none of the Mn–Mn pairs at 3.71 Å, none of the Cr–Mn pairs at 3.71 Å and all of the Mn–Mn pairs at 7.29 Å", "energy_meV_per_magnetic_atom": 10.2}, {"order": "spins opposed in 2/3 of the Mn–Mn pairs at 3.71 Å, 1/3 of the Cr–Mn pairs at 3.71 Å and 2/3 of the Mn–Mn pairs at 7.29 Å", "energy_meV_per_magnetic_atom": 31}, {"order": "Cr opposed to Mn (spins opposed in none of the Mn–Mn pairs at 3.71 Å, all of the Cr–Mn pairs at 3.71 Å and none of the Mn–Mn pairs at 7.29 Å)", "energy_meV_per_magnetic_atom": 34}]}, "ground_state": {"method": "r²SCAN", "program": "dft", "energy_above_hull_meV_per_atom": 9}, "notes_on_the_results": {"notes": ["By their coarse meshes of k-points, the list's energies can be several meV off.", "This is the lowest state found from ten collinear starts. The list's distances and energies, per Mn or Cr atom, are from rougher runs with fewer k-points, on the structure relaxed from parallel spins. With the two compared states relaxed and with the full k-points, the best other state lies 11.2 meV per Mn or Cr atom higher. The list leaves out further states, from +39 up.", "It is a half-metal, with its gap in the minority spin."]}}